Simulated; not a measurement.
{"material": "P6/mmm ZrB₂(10-11) on C2/m Hf₂Te(001)", "family": "joints between two conductors", "design": {"substrate": "Hf2Te", "film": "ZrB2", "fit": 1}, "method": "One abrupt interface between two stoichiometric slabs in vacuum, at 0 K, with the film strained to the substrate. Indices are on the axes of each space group's standard setting. Each crystal was relaxed beforehand in r²SCAN+rVV10 in VASP. The learned potential PET-MAD ranked its faces and endings, and with D3 chose the arrangement, and but for magnetic metals and some other magnets set the film's thinning and inner displacements and each slab's far face, which DFT holds as they are. r²SCAN+rVV10 in our DFT code (PAW, 480 eV, dipole correction) relaxed up to 6 Å on each side of the interface, and the same atoms of each slab alone, for up to three pairs of endings. The values are those of the pair with the highest work of separation less the cost of its two cuts, which is the potential's less what the bare slabs gain in DFT.", "check_against_measurements": {"summary": "The works were compared with published values for 30 pairs. The 6 pairs of solid elements, whose values rest on estimated surface energies, were 0.27 J/m² off (root mean square), but the 24 of a metal on a carbide, nitride or boride, mostly measured as liquid drops and then raised by 28% (the median by which the solid metals' calculated surface energies exceed their liquids' measured surface tensions), were 1.3 J/m² too high on average, and their differences hardly beat predicting none (1.15 against 1.26 J/m²). The work functions of 41 faces, nearly all of elements, were 0.31 eV off, and 0.11 eV too low on average. Works between other compounds, and the distance, are unchecked. About a fifth of the library was added after this comparison: most of its magnets, ordered alloys and semimetals, every crystal of over 24 atoms, and those with Pr, Nd or a noble gas.", "properties": {"work of separation": {"bar": "missed, with an error in a change of 1.18 J/m², against a bar of 0.45 and 1.44 for predicting no change", "least_change_taken_as_resolved": "1.45 J/m²"}, "contact potential": {"bar": "missed, with an error in a change of 0.41 eV, against a bar of 0.30 and 0.82 for predicting no change", "least_change_taken_as_resolved": "0.45 eV"}}}, "warnings": ["Nothing tests how far the two crystals would react in time, or whether this interface could be grown. Other faces, endings or oxygen contents can give very different values."], "substrate": {"formula": "Hf2Te", "space_group": "C2/m", "lattice_lengths_A": [15.157, 3.735, 10.036], "face": "(001)", "cells_in_the_ending": 1, "outer_planes_before_relaxing": "HfTe, Te at 0.7 Å, Hf at 2.2 Å, Hf at 2.6 Å", "on_the_relaxed_bare_face": "each element's outermost atom lies at a depth of 0.0 Å for Te and 0.4 Å for Hf", "bare_work_function_eV": 3.45}, "film": {"formula": "ZrB2", "space_group": "P6/mmm", "lattice_lengths_A": [3.165, 3.165, 3.547], "face": "(10-11)", "cells_in_the_ending": 1, "outer_planes_before_relaxing": "B, Zr at 0.4 Å, B at 0.7 Å, B at 2.2 Å", "on_the_relaxed_bare_face": "each element's outermost atom lies at a depth of 0.0 Å for B and 0.2 Å for Zr", "note": "The lattice lengths are the unstrained crystal's, and the bare levels the strained film's.", "bare_work_function_eV": 4.18}, "fit": "6 cells of ZrB₂(10-11) on 3 of Hf₂Te(001), with [11-2-3] along [1-30], in 84.9 Å² and 180 atoms; the film is strained by +2.1% and −2.3% in the plane and +0.2% along its normal", "values": {"work_of_separation_J_per_m2": 1.83, "shortest_distance_across_A": 2.29, "contact_potential_eV": 0.73}, "standard_errors": {}, "definitions": {"work_of_separation_J_per_m2": "The energy to part the interface into two relaxed slabs, with the film still strained.", "shortest_distance_across_A": "The shortest distance between an atom of the substrate and one of the film.", "contact_potential_eV": "The film's work function less the substrate's, on the bare faces that join."}, "search": ["the learned potential PET-MAD, with D3's dispersion, relaxed 32 placings, and has a work of separation of 2.25 J/m² for this one", "Hf₂Te ends, before relaxing and in one cell of its face, in HfTe, Te at 0.7 Å, Hf at 2.2 Å, Hf at 2.6 Å", "ZrB₂ ends, before relaxing and in one cell of its face, in B, Zr at 0.4 Å, B at 0.7 Å, B at 2.2 Å"], "other_endings": [], "bonding": "shortest distance across 2.29 Å (B–Hf, the film's atom first); contacts within 1.17 times their covalent radii and 0.7 Å of both atoms' shortest: B–Hf 8.2 per nm² at 2.29–2.85 Å, B–Te 1.2 per nm² at 2.52 Å, Zr–Te 8.2 per nm² at 2.96–3.33 Å, Zr–Hf 4.7 per nm² at 3.06–3.36 Å", "structure": {"cell_A": [[-5.602, -7.578, 0.0], [5.602, -7.578, 0.0], [0.0, 0.0, 44.8]], "symbols": "Hf Te Te Hf Hf Hf Hf Hf Hf Te Te Hf Hf Te Te Hf Hf Hf Hf Hf Hf Te Te Hf Hf Te Te Hf Hf Hf Hf Hf Hf Te Te Hf Hf Te Te Hf Hf Hf Hf Hf Hf Te Te Hf Hf Te Te Hf Hf Hf Hf Hf Hf Te Te Hf Hf Te Te Hf Hf Hf Hf Hf Hf Te Te Hf B Zr B B Zr B B Zr B B Zr B B Zr B B Zr B B Zr B B Zr B B Zr B B Zr B B Zr B B Zr B B Zr B B Zr B B Zr B B Zr B B Zr B B Zr B B Zr B B Zr B B Zr B B Zr B B Zr B B Zr B B Zr B B Zr B B Zr B B Zr B B Zr B B Zr B B Zr B B Zr B B Zr B B Zr B B Zr B B Zr B", "substrate_atoms": 72, "positions_from_the_learned_potential_A": [[-0.0, -3.4, 7.25], [-1.87, -5.52, 6.86], [3.74, -8.82, 7.54], [0.0, -6.25, 9.07], [-1.87, -3.77, 9.52], [0.0, -1.32, 9.87], [-1.87, -6.35, 11.43], [-0.0, -3.9, 11.83], [3.73, -9.04, 12.24], [-0.0, -6.42, 13.69], [0.0, -2.1, 14.38], [-1.87, -4.31, 14.4], [0.0, -3.41, 16.95], [-1.87, -5.63, 16.97], [3.73, -8.89, 17.66], [-0.0, -6.27, 19.11], [-1.87, -3.83, 19.52], [0.0, -1.38, 19.92], [-1.88, -6.35, 21.48], [0.04, -3.9, 21.84], [3.69, -9.16, 22.24], [0.02, -6.36, 23.72], [0.25, -2.03, 24.39], [-1.62, -4.16, 24.65], [-1.87, -10.98, 7.25], [1.87, -5.52, 6.86], [-3.73, -8.82, 7.54], [3.73, -6.25, 9.07], [1.87, -3.77, 9.52], [-1.87, -8.9, 9.87], [1.87, -6.35, 11.43], [-1.87, -11.48, 11.83], [-3.73, -9.04, 12.24], [3.73, -6.42, 13.69], [-1.87, -9.68, 14.38], [1.87, -4.31, 14.4], [-1.87, -10.99, 16.95], [1.87, -5.63, 16.97], [-3.73, -8.89, 17.66], [3.73, -6.27, 19.11], [1.87, -3.83, 19.52], [-1.87, -8.95, 19.92], [1.88, -6.37, 21.46], [-1.82, -11.5, 21.85], [-3.68, -8.93, 22.21], [3.58, -6.76, 23.87], [-1.76, -9.55, 24.27], [2.08, -4.32, 24.24], [1.87, -10.98, 7.25], [0.0, -13.09, 6.86], [0.0, -8.82, 7.54], [-3.73, -6.25, 9.07], [-0.0, -11.35, 9.52], [1.87, -8.9, 9.87], [0.0, -13.93, 11.43], [1.87, -11.48, 11.83], [0.0, -9.04, 12.24], [-3.73, -6.42, 13.69], [1.87, -9.68, 14.38], [0.0, -11.89, 14.4], [1.87, -10.99, 16.95], [0.0, -13.21, 16.97], [0.0, -8.89, 17.66], [-3.73, -6.27, 19.11], [0.0, -11.41, 19.52], [1.87, -8.95, 19.92], [-0.04, -14.0, 21.57], [1.79, -11.55, 21.86], [0.03, -8.94, 22.14], [-3.7, -6.27, 23.89], [1.67, -10.02, 24.37], [-0.45, -12.15, 24.72], [-0.23, -13.88, 37.94], [0.42, -11.54, 37.7], [3.93, -5.38, 37.46], [2.97, -6.03, 35.91], [-0.06, -13.76, 35.52], [0.64, -11.39, 35.21], [-0.29, -12.02, 33.74], [3.21, -5.86, 33.39], [0.19, -13.59, 33.03], [4.86, -6.65, 31.58], [-0.03, -11.85, 31.22], [3.47, -5.69, 30.86], [1.61, -12.63, 29.4], [-0.49, -14.04, 29.07], [0.21, -11.66, 28.69], [-0.74, -12.32, 27.21], [1.8, -12.51, 26.89], [-0.25, -13.88, 26.64], [2.57, -10.09, 37.94], [3.22, -7.75, 37.7], [1.13, -9.17, 37.46], [0.17, -9.82, 35.91], [2.74, -9.97, 35.52], [3.44, -7.6, 35.21], [2.52, -8.23, 33.74], [0.41, -9.65, 33.39], [2.99, -9.8, 33.03], [2.06, -10.43, 31.58], [2.77, -8.06, 31.22], [0.67, -9.48, 30.87], [4.41, -8.84, 29.4], [2.31, -10.26, 29.07], [3.01, -7.89, 28.69], [2.07, -8.52, 27.21], [4.62, -8.7, 26.9], [2.6, -10.11, 26.63], [-2.1, -11.35, 37.94], [-1.45, -9.02, 37.7], [2.07, -2.85, 37.46], [1.11, -3.5, 35.91], [-1.93, -11.24, 35.52], [-1.23, -8.87, 35.21], [-2.15, -9.49, 33.74], [1.34, -3.34, 33.39], [-1.68, -11.06, 33.03], [2.99, -4.12, 31.58], [-1.9, -9.32, 31.22], [1.6, -3.17, 30.87], [-0.26, -10.1, 29.4], [-2.36, -11.53, 29.05], [-1.67, -9.15, 28.69], [-2.65, -9.81, 27.25], [-0.07, -9.92, 26.88], [-2.18, -11.41, 26.55], [0.7, -7.56, 37.94], [1.35, -5.23, 37.7], [-0.73, -6.64, 37.46], [-1.7, -7.29, 35.91], [0.87, -7.45, 35.52], [1.57, -5.08, 35.21], [0.65, -5.7, 33.74], [-1.46, -7.13, 33.39], [1.12, -7.27, 33.03], [0.19, -7.91, 31.58], [0.9, -5.53, 31.23], [-1.2, -6.95, 30.86], [2.54, -6.32, 29.4], [0.44, -7.75, 29.11], [1.15, -5.37, 28.69], [0.21, -6.04, 27.25], [2.77, -6.18, 26.84], [0.66, -7.6, 26.7], [-3.97, -8.83, 37.94], [-3.32, -6.49, 37.7], [0.2, -0.33, 37.46], [4.84, -8.55, 35.91], [-3.8, -8.71, 35.52], [-3.1, -6.34, 35.21], [-4.02, -6.97, 33.74], [-0.52, -0.81, 33.39], [-3.55, -8.54, 33.03], [1.13, -1.59, 31.58], [-3.77, -6.79, 31.22], [-0.27, -0.63, 30.87], [-2.13, -7.58, 29.38], [-4.23, -9.0, 29.12], [-3.52, -6.63, 28.69], [-4.49, -7.28, 27.21], [-1.92, -7.46, 26.83], [-4.0, -8.84, 26.75], [-1.17, -5.04, 37.94], [-0.52, -2.7, 37.7], [-2.6, -4.12, 37.46], [2.04, -12.34, 35.91], [-0.99, -4.92, 35.52], [-0.3, -2.55, 35.21], [-1.22, -3.18, 33.74], [-3.33, -4.6, 33.39], [-0.75, -4.75, 33.03], [-1.67, -5.38, 31.58], [-0.97, -3.0, 31.22], [-3.07, -4.42, 30.86], [0.68, -3.8, 29.41], [-1.43, -5.21, 29.07], [-0.72, -2.83, 28.7], [-1.67, -3.51, 27.21], [0.85, -3.63, 26.93], [-1.2, -5.11, 26.69]], "relaxed_positions_A": [[-0.0, -3.4, 7.25], [-1.87, -5.52, 6.86], [3.74, -8.82, 7.54], [0.0, -6.25, 9.07], [-1.87, -3.77, 9.52], [0.0, -1.32, 9.87], [-1.87, -6.35, 11.43], [0.0, -3.9, 11.83], [3.73, -9.04, 12.24], [0.0, -6.42, 13.69], [0.0, -2.1, 14.38], [-1.87, -4.31, 14.4], [0.0, -3.41, 16.95], [-1.87, -5.63, 16.97], [3.73, -8.89, 17.66], [0.0, -6.27, 19.11], [-1.87, -3.83, 19.52], [0.0, -1.38, 19.92], [-1.88, -6.27, 21.5], [0.05, -3.82, 21.85], [3.7, -9.08, 22.29], [0.03, -6.27, 23.72], [0.21, -2.04, 24.41], [-1.69, -4.14, 24.72], [-1.87, -10.98, 7.25], [1.87, -5.52, 6.86], [-3.73, -8.82, 7.54], [3.73, -6.25, 9.07], [1.87, -3.77, 9.52], [-1.87, -8.9, 9.87], [1.87, -6.35, 11.43], [-1.87, -11.48, 11.83], [-3.73, -9.04, 12.24], [3.73, -6.42, 13.69], [-1.87, -9.68, 14.38], [1.87, -4.31, 14.4], [-1.87, -10.99, 16.95], [1.87, -5.63, 16.97], [-3.73, -8.89, 17.66], [3.73, -6.27, 19.11], [1.87, -3.83, 19.52], [-1.87, -8.95, 19.92], [1.87, -6.31, 21.45], [-1.88, -11.44, 21.85], [-3.69, -8.9, 22.26], [3.62, -6.62, 23.78], [-1.73, -9.45, 24.3], [2.09, -4.26, 24.24], [1.87, -10.98, 7.25], [0.0, -13.09, 6.86], [0.0, -8.82, 7.54], [-3.73, -6.25, 9.07], [-0.0, -11.35, 9.52], [1.87, -8.9, 9.87], [0.0, -13.93, 11.43], [1.87, -11.48, 11.83], [0.0, -9.04, 12.24], [-3.73, -6.42, 13.69], [1.87, -9.68, 14.38], [0.0, -11.89, 14.4], [1.87, -10.99, 16.95], [0.0, -13.21, 16.97], [0.0, -8.89, 17.66], [-3.73, -6.27, 19.11], [0.0, -11.41, 19.52], [1.87, -8.95, 19.92], [-0.02, -13.9, 21.54], [1.82, -11.45, 21.87], [0.02, -8.93, 22.15], [-3.73, -6.2, 23.86], [1.67, -9.93, 24.37], [-0.44, -12.07, 24.73], [-0.23, -13.88, 38.01], [0.42, -11.55, 37.77], [3.94, -5.38, 37.53], [2.98, -6.03, 35.98], [-0.06, -13.76, 35.59], [0.64, -11.4, 35.28], [-0.28, -12.02, 33.81], [3.21, -5.87, 33.46], [0.19, -13.59, 33.1], [4.86, -6.65, 31.65], [-0.04, -11.85, 31.28], [3.46, -5.7, 30.93], [1.6, -12.65, 29.46], [-0.5, -14.05, 29.11], [0.19, -11.68, 28.74], [-0.74, -12.32, 27.24], [1.8, -12.54, 26.96], [-0.28, -13.91, 26.67], [2.57, -10.09, 38.01], [3.22, -7.76, 37.77], [1.14, -9.17, 37.53], [0.17, -9.82, 35.98], [2.74, -9.98, 35.59], [3.44, -7.61, 35.28], [2.52, -8.23, 33.81], [0.41, -9.65, 33.46], [2.99, -9.8, 33.1], [2.06, -10.44, 31.65], [2.77, -8.07, 31.29], [0.66, -9.49, 30.94], [4.4, -8.85, 29.46], [2.3, -10.28, 29.12], [3.0, -7.9, 28.75], [2.08, -8.53, 27.27], [4.61, -8.71, 26.96], [2.6, -10.14, 26.7], [-2.1, -11.36, 38.01], [-1.45, -9.02, 37.77], [2.07, -2.86, 37.53], [1.11, -3.5, 35.98], [-1.93, -11.24, 35.59], [-1.23, -8.87, 35.28], [-2.15, -9.5, 33.81], [1.34, -3.34, 33.46], [-1.68, -11.07, 33.1], [3.0, -4.12, 31.65], [-1.9, -9.33, 31.29], [1.6, -3.18, 30.93], [-0.27, -10.12, 29.46], [-2.37, -11.54, 29.1], [-1.67, -9.17, 28.75], [-2.64, -9.82, 27.31], [-0.07, -9.92, 26.93], [-2.18, -11.41, 26.58], [0.7, -7.57, 38.01], [1.35, -5.23, 37.77], [-0.73, -6.65, 37.53], [-1.69, -7.29, 35.98], [0.87, -7.45, 35.59], [1.57, -5.08, 35.28], [0.65, -5.71, 33.81], [-1.46, -7.13, 33.46], [1.12, -7.28, 33.1], [0.19, -7.91, 31.65], [0.9, -5.54, 31.3], [-1.21, -6.96, 30.93], [2.54, -6.33, 29.46], [0.44, -7.76, 29.15], [1.15, -5.39, 28.75], [0.21, -6.05, 27.3], [2.77, -6.19, 26.9], [0.68, -7.6, 26.74], [-3.96, -8.83, 38.01], [-3.32, -6.49, 37.77], [0.2, -0.33, 37.53], [4.84, -8.56, 35.98], [-3.79, -8.71, 35.59], [-3.1, -6.34, 35.28], [-4.02, -6.97, 33.81], [-0.52, -0.81, 33.46], [-3.54, -8.54, 33.1], [1.13, -1.6, 31.65], [-3.77, -6.8, 31.29], [-0.28, -0.64, 30.94], [-2.13, -7.6, 29.45], [-4.25, -9.01, 29.17], [-3.53, -6.65, 28.75], [-4.49, -7.29, 27.28], [-1.9, -7.46, 26.9], [-3.97, -8.83, 26.82], [-1.16, -5.04, 38.01], [-0.52, -2.7, 37.77], [-2.6, -4.12, 37.53], [2.04, -12.35, 35.98], [-0.99, -4.92, 35.59], [-0.29, -2.55, 35.28], [-1.22, -3.18, 33.81], [-3.32, -4.6, 33.46], [-0.74, -4.75, 33.1], [-1.67, -5.39, 31.65], [-0.97, -3.01, 31.28], [-3.07, -4.43, 30.93], [0.67, -3.81, 29.47], [-1.43, -5.23, 29.12], [-0.73, -2.85, 28.75], [-1.68, -3.53, 27.28], [0.85, -3.65, 26.97], [-1.19, -5.12, 26.73]], "largest_force_eV_per_A": 0.073}, "run_times": ["structure search with the learned potential PET-MAD and D3 (180 atoms): 286 s on 16 vCPUs (AMD EPYC).", "r²SCAN+rVV10 relaxation of a slab in our DFT code, 3 runs (72 to 180 atoms): 131 to 578 s each on 16 vCPUs (Intel Xeon).", "r²SCAN+rVV10 single point of a slab in our DFT code, 3 runs (72 to 180 atoms): 82 to 772 s each on 16 vCPUs (Intel Xeon)."]}